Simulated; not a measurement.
{"formula": "C12H18N8O2", "space_group": "P-1", "property": "orbital make-up of the electronic states", "method": {"name": "r²SCAN+rVV10, with Löwdin's projections of the states", "program": "our DFT code", "known_error": "In our tests on 61 crystals, our DFT code and VASP agreed within 0.05 eV on a centre and 1 point on a share nine times in ten, but another choice of orbitals often changes a share by 10 to 60% of itself, and typically moves a centre by 0.1 eV, or by 0.3 for an early metal's d and 0.7 for a metal's p."}, "notes": ["Our DFT code projects the states on free atoms' orbitals, made orthogonal by Löwdin's method, and our own script averages over energy, so counts and shares are approximate.", "A shell's centre is the mean energy of the middle 80% of its filled states, over all its element's atoms, and its marks are the means around their 10% and 90% points. Its count includes its share of the bonds, so a formally empty shell has one too.", "Energies are from the valence-band top, and states are counted down to −12 eV. A shell may have gaps between its marks, so its centre is a mean and needn't be a level. Weight in a distant band can pull a mark far out, and the centre too.", "The shares of the highest filled and the lowest empty state are means over any states that are degenerate with them. Those within 0.3 eV can differ, since a flatter band nearby can outweigh that state.", "The rest of the states lies in shells that aren't named, such as most elements' outer s, or in no orbital, as between the atoms.", "The remaining notes are on the crystal's structure and ground state.", "In a crystal of molecules, the gap in r²SCAN+rVV10 was typically 35 to 45% narrower than by G₀W₀ in our tests."], "caution": "Some of these results are doubtful; see the notes after them.", "values": {"filled_shells": {"C 2p": {"electrons_per_atom": 2.6, "centre_eV": -5.51, "lower_mark_eV": -9.9, "upper_mark_eV": -2.4}, "H 1s": {"electrons_per_atom": 0.6, "centre_eV": -6.75, "lower_mark_eV": -10.4, "upper_mark_eV": -3.2}, "O 2p": {"electrons_per_atom": 4.7, "centre_eV": -3.56, "lower_mark_eV": -7.6, "upper_mark_eV": -1.6}, "N 2p": {"electrons_per_atom": 3.8, "centre_eV": -5.16, "lower_mark_eV": -9.4, "upper_mark_eV": -1.5}}, "shares_within_0.3_eV_of_the_valence_band_top_percent": {"N 2p": 50, "C 2p": 44, "O 2p": 5, "the rest": 1}, "shares_within_0.3_eV_of_the_conduction_band_bottom_percent": {"C 2p": 45, "N 2p": 40, "H 1s": 3, "O 2p": 2, "the rest": 11}, "shares_of_the_highest_filled_state_percent": {"N 2p": 48, "C 2p": 45, "O 2p": 6, "the rest": 1}, "shares_of_the_lowest_empty_state_percent": {"N 2p": 43, "C 2p": 43, "H 1s": 2, "the rest": 11}}, "structure": {"cell": {"a": 7.532, "b": 7.278, "c": 7.849, "alpha": 97.68, "beta": 108.3, "gamma": 113.17}, "sites": [["C", "2i", 0.0312, 0.3854, 0.2579], ["C", "2i", 0.0492, 0.302, 0.0902], ["C", "2i", 0.0733, 0.0738, 0.5989], ["C", "2i", 0.1185, 0.7848, 0.0848], ["C", "2i", 0.2453, 0.3184, 0.1053], ["C", "2i", 0.3033, 0.1257, 0.6532], ["H", "2i", 0.0274, 1.0036, 0.7031], ["H", "2i", 0.0587, 0.2182, 0.6155], ["H", "2i", 0.1666, 0.5702, 0.6327], ["H", "2i", 0.2826, 0.6847, 0.8732], ["H", "2i", 0.3275, 0.3242, 0.4814], ["H", "2i", 0.3251, -0.0138, 0.6516], ["H", "2i", 0.3492, 0.1096, 0.4034], ["H", "2i", 0.3986, 0.2361, 0.7934], ["H", "2i", 0.4495, 0.6923, 0.4185], ["O", "2i", 0.1899, 0.4682, 0.4141], ["N", "2i", 0.1535, 0.6267, 0.7521], ["N", "2i", 0.2596, 0.8553, 0.2311], ["N", "2i", 0.3885, 0.2238, 0.522], ["N", "2i", 0.4107, 0.3331, 0.1253]], "relaxed_in": "r²SCAN+rVV10", "starting_structure": "a measured one from the Crystallography Open Database"}, "ground_state": {"method": "r²SCAN+rVV10", "program": "our DFT code", "energy_above_hull_meV_per_atom": 170, "magnetic_order": "none"}, "notes_on_the_results": {"notes": ["What a shell has below the lowest energy that is counted, as in the 2s bands of N, O and F, is left out, so its count can be short. That limit may run through a band here, so the marks and centres of H 1s may depend on it."]}, "run_times": {"this_property": ["Our DFT code, r²SCAN+rVV10 single point with density of states (40 atoms, 4×4×4 k-mesh, 648-point k-mesh for the density of states): 58 s on 16 vCPUs (AMD EPYC)."]}}